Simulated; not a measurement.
{"formula": "Cs2Mn(SO4)F3", "space_group": "P2_1/c", "property": "altermagnetism and spin splitting", "method": {"name": "r²SCAN+U (U = 1.7 eV on Mn)", "program": "dft", "known_error": "Its classing of a given order agreed with a second analysis for all 137 antiferromagnets in our tests, and r²SCAN overstated the largest splitting by 40% in the one metal that we set against photoemission (Yang et al., arXiv:2405.12575)."}, "notes": ["These values belong to the calculated collinear order, which may well not be the real one, and another order would have others.", "In the calculated order, spins are opposed in all of the Mn1–Mn2 pairs at 3.71 Å. An element's sites are numbered as they come in the structure. The real crystal's pattern can be another.", "The remaining notes are on the crystal's structure and ground state.", "In our tests on oxides, the gap in r²SCAN with a U missed measured ones by 0.5 eV on average, and was about as often too wide as too narrow.", "r²SCAN+U can choose the wrong magnetic order, or give one to a crystal that really has none."], "caution": "Some of these results are doubtful; see the notes after them.", "values": {"is_altermagnet": true, "largest_spin_moment_within_a_sphere_μB": 3.27, "wave_type": "d", "mean_splitting_in_the_top_1_eV_of_filled_states_eV": 0.002, "mean_splitting_in_the_bottom_1_eV_of_empty_states_eV": 0.001, "largest_splitting_in_those_filled_states_eV": 0.013, "is_clearly_below_other_sorts_of_order": false, "best_other_order_less_best_altermagnet_meV_per_magnetic_atom": 0.0}, "structure": {"cell": {"a": 7.427, "b": 11.654, "c": 9.235, "beta": 92.79}, "sites": [["Cs", "4e", 0.2061, 0.1859, 0.3282], ["Cs", "4e", 0.286, 0.6879, 0.8208], ["Mn", "2a", 0, 0, 0], ["Mn", "2b", 0.5, 0, 0], ["S", "4e", 0.2519, 0.0023, 0.7066], ["O", "4e", 0.1048, 0.0492, 0.7936], ["O", "4e", 0.1856, 0.5924, 0.1149], ["O", "4e", 0.3303, 0.0954, 0.6244], ["O", "4e", 0.3965, 0.5491, 0.3102], ["F", "4e", 0.0254, 0.6529, 0.4627], ["F", "4e", 0.2378, 0.0042, 0.0906], ["F", "4e", 0.482, 0.1519, 0.9517]], "relaxed_in": "r²SCAN+U (U = 1.7 eV on Mn)", "starting_structure": "a measured one from the Crystallography Open Database"}, "ground_state": {"method": "r²SCAN+U", "program": "dft", "energy_above_hull_meV_per_atom": 0, "magnetic_order": "antiferromagnetic"}, "notes_on_the_results": {"notes": ["It is an altermagnet, of d-wave type. No translation or inversion takes one spin's atoms to the other's, but a twofold screw rotation does. So the two spins' bands are split, with a sign that changes across two surfaces through Γ. Of the orders that were searched, the best that isn't an altermagnet lies within 0.5 meV per Mn of it, which is too close to rank. An order that alternates from cell to cell is no altermagnet. For each of the 7 distinct ways to double the cell, the one that is most like this order was also run, with no atom moved from this order's own relaxed structure. The lowest of those, which alternates across the (001) planes, lies within 0.5 meV per Mn of it, which is too close to rank. The energy that is given for the best other order counts the lowest of the doubled cells too.", "The splittings leave out spin–orbit coupling, and are between each band and the same band of the other spin at its k-point. A mean splitting is over a mesh of 251 k-points that is skewed to keep off the planes where symmetry allows no splitting. The largest splitting found in the top 1 eV of the filled states is 0.013 eV, between −0.76 and −0.75 eV from the valence top, at a point near k = (0.43, 0.23, 0.25). Bands are paired in order of energy, which understates a splitting where they cross. Here k is in the reciprocal axes of the conventional cell."]}, "run_times": {"this_property": ["r²SCAN+U single point with band energies (44 atoms, 48 k-points, bands at 125 k-points, spin-polarised): 2.7 min on 16 vCPUs (AMD EPYC).", "r²SCAN+U single point, 8 runs (spin-polarised): from 38 s (44 atoms, 32 k-points) to 2.5 min (88 atoms, 16 k-points) on 16 vCPUs (AMD EPYC), summing to 13 min.", "Together these used 4.2 vCPU-hours."]}}